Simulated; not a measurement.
{"formula": "Mn3B4", "space_group": "Immm", "property": "dilute substitutional solute", "of": {"solute": "Ga"}, "method": {"name": "r²SCAN supercell, relaxed in a fixed cell and corrected for its strain", "program": "dft", "known_error": "In pure non-magnetic metals, plain r²SCAN missed 22 measured heats of solution by 0.13 eV on average and up to 0.5, 32 changes of volume by 0.6 Å³ and up to 3.8, with transition metals' the worst, and 18 bindings with a vacancy by 0.07 eV and up to 0.2, and all three heats at saturation were 0.3 to 0.7 eV too high; no compound was checked; no magnet was checked in this functional."}, "notes": ["One atom of Ga took the place of one of Mn or B in a ferromagnetic supercell of 91 atoms that repeats every 9.9 Å, and the atoms were relaxed in the fixed cell. Each of four unlike sites was calculated.", "An element's sites are numbered in the order in which the structure lists them.", "The remaining notes are on the crystal's structure and ground state.", "r²SCAN can give a metal moments that are too large, or that the real one lacks, and can choose the wrong order."], "values": {"replaces": "Mn", "site": ["Mn", "4j", 0.5, 0, 0.1874], "heat_of_solution_from_its_element_eV": 1.9, "chemical_potential_of_the_replaced_atom_for_that_heat_from_its_element_eV": -0.86, "heat_of_solution_at_saturation_eV": 1.9, "change_of_volume_Å3_per_solute_atom": 2.2}, "structure": {"cell": {"a": 2.943, "b": 3.004, "c": 12.876}, "sites": [["Mn", "2a", 0, 0, 0], ["Mn", "4j", 0.5, 0, 0.1874], ["B", "4i", 0, 0, 0.4334], ["B", "4j", 0.5, 0, 0.3585]], "relaxed_in": "r²SCAN", "starting_structure": "a calculated one from the Materials Project"}, "ground_state": {"method": "r²SCAN", "program": "dft", "energy_above_hull_meV_per_atom": 20, "magnetic_order": "ferromagnetic"}, "notes_on_the_results": {"notes": ["Its heat of solution on Mn2 is 1.90 eV, counted from α-Ga (space group Cmce). That is for the growth of the host that favours the solute most, with a chemical potential, counted from the element at 0 K, of −0.86 eV for Mn, in equilibrium with solid MnB₄ from the Materials Project and solid MnB from the Materials Project. The heat would be 2.59 eV on Mn1, 2.99 eV on B2 and 3.79 eV on B1, in the growth that favours each. None of the compounds of Ga that were calculated would form first in that growth, so the heat at saturation is the same. The higher the heat at saturation, the less dissolves.", "With the Ga on Mn2, relaxing moves the nearest atoms: 7 B by 0.06 Å outwards on average. The Ga ends 0.14 Å off the site, and as nearest neighbours has 7 B at 2.19 to 2.29 Å and 4 Mn at 2.58 Å. By the cell's stress and the host's bulk modulus, each atom of Ga would swell the crystal by 2.2 Å³, or 27% of a mean atom's volume. The Ga has next to no moment. It changes the crystal's net moment by −3.43 μB.", "On Mn1 the Ga would change the volume by +3.4 Å³, and has 12 B at 2.31 to 2.39 Å. On B2 it would change the volume by +11.5 Å³, and has 2 B at 1.99 Å and 5 Mn at 2.28 to 2.30 Å. On B1 it would change the volume by +12.0 Å³, and has 3 B at 1.93 to 1.99 Å and 2 Mn at 2.30 Å.", "No site between the atoms was calculated. Each cell was relaxed again after the Ga had been pushed 0.3 Å off its place, so that no symmetry could hold it. That gained no more than 0.02 eV. A lower form may still have been missed. Zero-point motion and the entropy of vibrations are left out."]}, "run_times": {"this_property": ["Choice of a supercell: 2 s on 16 vCPUs (AMD EPYC).", "r²SCAN single point (7 atoms, 2,496 k-points, spin-polarised): 42 s on 16 vCPUs (AMD EPYC).", "r²SCAN single point, 6 runs (spin-polarised): from 35 s (7 atoms, 2,496 k-points) to 6.5 min (91 atoms, 192 k-points) on 16 vCPUs (AMD EPYC), summing to 24 min.", "r²SCAN relaxation in a fixed cell, 12 runs (91 atoms, 3×3×3 k-mesh, spin-polarised): from 64 s to 4.9 min (both of those: 5 steps) on 16 vCPUs (AMD EPYC), summing to 26 min.", "Together these used 13 vCPU-hours.", "Its runs, timed or not, include those on the perfect crystal, but not any shared ones behind its elements' energies and its competing phases."]}}